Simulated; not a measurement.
{"fragment": "Cu(P(CH3)3)(acac)", "formula": "CuPC8H16O2", "covered_by": "Al*, 29 in the cell, or 15.9 a nm²", "abbreviations": {"acac": "acetylacetonate, C5H7O2"}, "face": "θ-CuAl₂(001)", "about": "Part of a network of reactions for the thermal atomic layer deposition of CuAl2 on itself. The slab was cut from the crystal at rev-vdW-DF2's lattice (a = 6.044, c = 4.870 Å), and is 7.1 Å thick, with its lowest 55% of atoms held and Al outermost. In rev-vdW-DF2 it had the lowest surface energy of 29 endings of 9 low-index faces that aren't polar, each in its smallest cell, at chemical potentials midway between those of the film's equilibria with its two neighbouring solids. In rev-vdW-DF2's tests of this slab with Cl, CO and an adatom, a finer k-mesh than the energies' moved an energy of adsorption by up to 0.07 eV (5.8%), a wider cell (where the site was the same) by 0.02 eV (1.8%), and more held layers by 0.10 eV (8.0%), where the percentages are of those energies' mean size. The film is taken to be this form of the crystal, though it may grow in another, or be amorphous.", "method": "Plane-wave PAW DFT in our DFT code. rev-vdW-DF2 made the structures and vibrations, from starts that learned potentials proposed, and r²SCAN+rVV10, optB88-vdW and RPBE are single points on those structures. optB88-vdW is close kin to rev-vdW-DF2, so their agreement shows little. RPBE has no dispersion, so it binds large fragments too weakly, to the slab and to each other. A star marks what is adsorbed. Energies are electronic, with no zero-point energy unless they say so. PET-MAD ran with D3 dispersion. The slab is Al80Cu30, with its lowest 60 atoms held, in a cell of 1.83 nm² by 30 Å, with a dipole correction. Its k-mesh is 2×2 shifted for structures and 3×3 for energies, which are extrapolated from a Gaussian smearing of 0.2 eV. Each energy had a search for lower electronic states. rev-vdW-DF2's also tested for a magnet, and the other methods have spin only where it found one. In a bond or a structure the slab's atoms are marked (s) and the layer's (l), and z is from the slab's highest atom under the layer alone. Atoms count as bonded within 1.22 times the sum of their covalent radii plus 0.1 Å, and hollows of different stacking aren't told apart. Wavenumbers are with the slab held still, so by the reduced mass the stretch of a bond to one of its atoms is too low, by up to about half where that atom is much the lighter. The layer is held still too, so the stretch of a heavy atom's bond to one of its light atoms can be several times too low. The layer serves as the surface. Its atoms stay near their places in the lowest arrangement found in which all touch the slab, and none of the slab's moves by over about 1.8 Å. Each energy is taken against that layer alone. Whatever the equation names is added to the whole layer. Whether such a layer would form, or last at a process's temperature, isn't tested here.", "the_layer_alone_in_rev-vdW-DF2": {"copies_by_their_bonds": {"Al to 4 Al and 1 Cu": 9, "Al to 2 Al": 7, "Al to 1 Al": 7, "no bond to the slab": 3, "Al to 3 Al": 2, "Al to 3 Al and 1 Cu": 1}, "contacts_of_bonding_length_between_copies": {"Al–Al": 73}}, "known_errors": ["Against 9 binding energies of H, O and small molecules on Ru, Rh and Ir, derived from measurements, the mean absolute error was 0.33 eV (29% of the mean size) in rev-vdW-DF2, 0.49 (43%) in r²SCAN+rVV10, 0.33 (29%) in optB88-vdW and 0.29 (25%) in RPBE. In rev-vdW-DF2, all of them were too strong. RPBE's error is mostly that of NH₃ and two alkanes, which it binds too weakly or not at all. In rev-vdW-DF2, 7 differences between them of over 0.2 eV (0.61 on average) were 25% off, and 100% had the right sign. So rev-vdW-DF2 missed our pass mark (0.2 eV and 25%, with differences under 50% off and 85% right in sign). Trends between faces are barely tested. No measured case had a halogen, a precursor or a large ligand, or was on Mo or a compound.", "In all 26 whole reactions that were checked against tabulated enthalpies (of metal halides, carbonyls and RuO₄), all four methods put the way from the gaseous precursor to the film too far uphill, by a mean 1.6 to 1.9 eV a molecule (47% to 57% of the mean size). Their spread doesn't show this error, and how it's shared among the steps is unknown.", "That check is of clean faces. Among spectators only two values were checked, water's binding among O on Ru and CO's barrier to burning among O on Rh (with 0.44 of a layer, against the measured 0.5), and the mean absolute error was 0.18 eV (20% of the mean size) in rev-vdW-DF2, 0.33 (37%) in r²SCAN+rVV10, 0.18 (21%) in optB88-vdW and 0.27 (30%) in RPBE. These are too few for a pass.", "A lower arrangement may exist. A fragment that is no step's reactant has seldom had such a start.", "Of 161 random states and tops on covered faces, a search twice as long from another seed found one lower by over 0.1 eV for 29 (18%), by 1.12 eV at most, and only a higher one for 25. It found one for 1 of the 2 that had none.", "In 14 random cases with no spin in the narrower cells, VASP's r²SCAN+rVV10 gave the saddles' heights over their two ends within 0.008 eV of this program's on average (1.0% of their mean size), and 0.04 eV at worst."], "search": "The learned potential PET-MAD relaxed 112 starts, and then 96 changes to the lowest. The starts brought the free molecule down onto the layer, and as that could bond its centre to the surface, 72 more were docked. Another learned potential relaxed the lowest again, with more starts. DFT relaxed 4 of the proposed structures.", "reaction": "Cu(P(CH3)3)(acac)(g) → Cu(P(CH3)3)(acac)*", "its_energy_eV": {"covered": {"rev-vdW-DF2": -2.8, "r²SCAN+rVV10": -3.24, "optB88-vdW": -2.97, "RPBE": -0.75, "range": "2.49 eV, 102% of their mean size (0.44 eV without RPBE)", "signs": "agree"}, "clean": {"rev-vdW-DF2": -3.72, "r²SCAN+rVV10": -3.98, "optB88-vdW": -3.98, "RPBE": -1.76}}, "rise_from_the_clean_face_eV": {"rev-vdW-DF2": 0.92, "r²SCAN+rVV10": 0.74, "optB88-vdW": 1.01, "RPBE": 1.01, "range": "0.27 eV, 29% of their mean size (0.27 eV without RPBE)", "signs": "agree"}, "in_rev-vdW-DF2": {"bonded": "Cu to 3 Al; O to 1 Al (×2); C to 1 Al", "bonded_on_the_clean_face": "Cu to 3 Al; O to 1 Al; C to 1 Al; O to 2 Al", "bonds_to_the_slab_Å": {"Cu1–Al(l)": [2.51, 2.59, 2.6], "O7–Al(l)": [1.79], "C10–Al(l)": [2.15], "O15–Al(l)": [1.81]}, "own_bonds_Å": {"C2–C6": 1.5, "C6–O7": 1.37, "C6–C8": 1.36, "C8–C10": 1.47, "C10–C11": 1.53, "Cu1–O15": 2.2, "C10–O15": 1.44, "Cu1–P20": 2.28, "C16–P20": 1.83, "P20–C21": 1.84, "P20–C25": 1.83}, "bader_charge_e": "not given, as its basins were doubtful", "work_function_eV": {"the_layer_alone": 4.29, "with_it": 3.51}, "structure_Å": "Cu1 0.00 0.00 3.74; C2 2.66 -3.13 5.10; H3 1.70 -3.49 5.52; H4 2.95 -3.86 4.32; H5 3.42 -3.16 5.89; C6 2.50 -1.76 4.53; O7 1.54 -1.67 3.55; C8 3.18 -0.69 5.01; H9 3.91 -0.92 5.78; C10 3.08 0.75 4.69; C11 3.25 1.63 5.92; H12 4.19 1.41 6.45; H13 3.27 2.70 5.64; H14 2.42 1.48 6.63; O15 1.87 1.12 4.00; C16 -2.38 -0.66 6.26; H17 -2.44 -1.73 5.99; H18 -2.63 -0.54 7.32; H19 -3.12 -0.12 5.65; P20 -0.70 -0.03 5.91; C21 0.29 -0.94 7.16; H22 -0.12 -0.79 8.17; H23 0.28 -2.02 6.92; H24 1.34 -0.61 7.13; C25 -0.77 1.67 6.60; H26 0.21 2.15 6.48; H27 -1.50 2.25 6.03; H28 -1.06 1.66 7.66; Al(l) -1.50 -1.32 2.23; Al(l) 0.03 0.73 1.26; Al(l) -2.07 1.31 2.87; Al(l) 1.16 -2.65 2.10; Al(l) 4.61 1.28 3.26; Al(l) 2.06 1.88 2.38"}, "notes": ["Cu(P(CH3)3)(acac)* is bound differently on the clean face (Cu to 3 Al; O to 1 Al; C to 1 Al; O to 2 Al), so the two faces' values are of unlike states."], "doubts": ["Some of these results are doubtful; see the notes after them."], "notes_on_the_results": {"doubts": ["In rev-vdW-DF2 1 of 4 starts of Cu(P(CH3)3)(acac)* didn't stay as they were. The lowest of those became Cu(P(CH3)3)* + acac*, 0.68 eV below the given state, which may be short-lived."]}, "run_times": ["a search for a fragment's layers with the learned potential PET-MAD (140 atoms): 4,751 s on 16 vCPUs (AMD EPYC).", "anneals by molecular dynamics, and relaxations with a learned potential, and not DFT (139 atoms): 157 s on one shared H100.", "relaxations with a learned potential, and not DFT, 2 runs (139 to 167 atoms): 3 to 85 s each on one shared H100.", "rev-vdW-DF2 relaxation of a slab in our DFT code, 9 runs (139 to 167 atoms): 76 to 2,183 s each on 16 vCPUs (AMD EPYC, Intel Xeon).", "rev-vdW-DF2 single point on a slab in our DFT code, with a search for lower electronic states, 2 runs (139 atoms): 48 to 547 s each on 16 vCPUs (AMD EPYC, Intel Xeon).", "a search for a fragment's poses with the learned potential PET-MAD (167 atoms): 3,039 s on 16 vCPUs (AMD EPYC).", "a run of our DFT code that needed more memory, 3 runs (139 to 167 atoms): 236 to 718 s each on 16 vCPUs (AMD EPYC, Intel Xeon).", "rev-vdW-DF2 single point on a slab in our DFT code, with a search for lower electronic states, 3 runs (139 to 167 atoms): 211 to 394 s each on 32 vCPUs (Intel Xeon).", "r²SCAN+rVV10 single point on a slab in our DFT code, with a search for lower electronic states, 2 runs (139 to 167 atoms): 301 to 388 s each on 16 vCPUs (AMD EPYC, Intel Xeon).", "optB88-vdW single point on a slab in our DFT code, with a search for lower electronic states, 2 runs (139 to 167 atoms): 80 to 132 s each on 16 vCPUs (AMD EPYC).", "RPBE single point on a slab in our DFT code, with a search for lower electronic states, 2 runs (139 to 167 atoms): 186 to 223 s each on 16 vCPUs (Intel Xeon).", "rev-vdW-DF2 force constants of an adsorbate by finite differences in our DFT code, 5 runs (167 atoms): 1,066 to 3,351 s each on 16 vCPUs (AMD EPYC, Intel Xeon)."]}